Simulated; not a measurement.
{"formula": "B4C", "space_group": "R-3m", "property": "the gap in a hybrid whose share of exact exchange follows the crystal's screening", "method": {"name": "a dielectric-dependent hybrid, starting from the crystal as relaxed in r²SCAN", "program": "dft", "run_in": "DD-r²SCANH", "in_general": "DD-r²SCANH is r²SCAN with a share 1/ε∞ of exact exchange at every range. Elements beyond Ni bring spin–orbit coupling, except beside some lanthanides. Zero-point motion, narrowing wide gaps by up to 1 eV, is omitted. Allowing for both, over 39 solids (Riemelmoser et al., 2026, Nat. Commun. 17, 8323) its mean error was 0.1 eV for gaps under 4.5 eV and 0.4 above. HSE06 rivals it only below 2 eV. The DFT code gives the permittivity and the levels, and our own scripts find the band edges among them.", "caveats": ["This hybrid has no fitted number, but its authors chose r²SCAN as its base by agreement with measured band gaps, and this crystal may have been among those compared.", "This is the ideal B₁₂(CCC) structure that was first published. Real boron carbide has mostly B₁₁C icosahedra and C–B–C chains, and a model of that is calculated apart."]}, "notes": ["The DFT code calculated the crystal as relaxed in r²SCAN, with no atom moved, in the dielectric-dependent hybrid DD-r²SCANH, which here is r²SCAN with 12.8% exact exchange at every range."], "structure": {"cell": {"a": 5.632, "c": 12.076}, "sites": [["B", "18h", 0.1079, 0.8921, 0.3861], ["B", "18h", 0.166, 0.834, 0.1404], ["C", "3a", 0, 0, 0], ["C", "6c", 0, 0, 0.1098]], "relaxed_in": "r²SCAN", "starting_structure": "a calculated one from the Materials Project"}, "values": {"band_gap_by_DD-r²SCANH_in_eV": 2.6, "excess_of_the_least_direct_gap_over_the_band_gap_by_DD-r²SCANH_in_eV": 0.04, "electronic_permittivity_by_r²SCAN": 7.84}, "notes_on_the_results": {"notes": ["That share is the inverse of the electronic permittivity, which by perturbation theory in r²SCAN is 7.84, the mean of the principal values 7.30, 7.30 and 8.91.", "Band gap in DD-r²SCANH, without spin–orbit coupling: 2.60 eV, indirect, from a point near k = (0.33, 0, 0.29) to a point near k = (0.54, 0, 0.17). At their nearest, the two edges' k-points lie 0.28 Å⁻¹ apart. The least direct gap is 2.64 eV, at the zone-boundary point k = (0.5, 0, 0.5). Here k is in the reciprocal axes of the conventional cell."]}, "run_times": {"this_calculation": ["r²SCAN DFPT permittivity and Born charges with their ground state (15 atoms, 175 k-points, 288-point k-mesh for the field's response in a reduced basis): 4.2 min on 16 vCPUs (Intel Xeon).", "r²SCAN-based global hybrid single point with band energies (15 atoms, 80 k-points, bands at 5 k-points): 47 s on 16 vCPUs (Intel Xeon).", "Together these used 79 vCPU-minutes."]}}